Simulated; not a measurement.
{"material": "Pt₃In on SiGe(001)", "family": "metallic compounds on silicon and germanium", "design": {"semiconductor": "SiGe", "face": "(001)", "contact": "Pt3In"}, "name": "Pt₃In on SiGe(001)", "semiconductor": "SiGe", "semiconductor_face": "(001)", "contact": "Pt3In", "contact_structure": "relaxed from COD 9009698", "contact_space_group": "Pm-3m", "spin": "none, so any magnetic order is left out", "terminating_element": null, "segregated_element": null, "method": "Periodic cells of alternating semiconductor and contact, each with two interfaces and its own orientation of the contact, which takes the strain. The learned potential PET-MAD chose each cell's endings and arrangement. Our DFT code then relaxed all but the semiconductor's middle in r²SCAN (PAW, 480 eV). A barrier joins r²SCAN's Fermi level to the bulk's HSE06 band edges through the electrostatic potential in that middle, with spin–orbit coupling in the valence edge. It and the interface energy are means of the cell's two interfaces. The interface energy is against the bulk semiconductor and the strained contact, whose strain energy is the learned potential's, at the chemical potentials given, which are in the middle of any range that is left free, and against the pure element for any added atoms. That with no reservoir has each cell at the potentials that favour it least, of those that the two crystals allow. A relaxation has settled once its forces are under 0.12 eV/Å and the next step promises under 0.03 eV, or once they are under 0.35 eV/Å and two steps have gained under 0.03 eV.", "check_against_measurements": {"summary": "This method failed its comparison with measurements on such contacts. Against published barriers of 12 compound contacts on Si and Ge, half of them sputtered nitrides and most with one reading, it was 0.30 eV off (root mean square). The difference between two contacts was 0.36 eV off, which is worse than the 0.26 eV of predicting none, and had the right sign in only 7 of 18 pairs that differ by 0.2 eV or more. Three of the nitrides, including the worst miss, had an amorphous layer at the interface, which the calculation lacks, but it fails without them too. SiGe and interface energies are unchecked. So these values are this method's, and aren't known to be a real contact's.", "properties": {}}, "notes": ["every interface is clean and at 0 K; the search lets the outer 3 to 4 Å of each crystal mix, which for a reactive metal can take up most or all of the contact, as that may be only 11 Å thick", "the search is short and can miss the lowest arrangement, and the barriers have no image lowering or band bending", "the k-mesh is shifted to leave out the zone's centre, so states at a band's very edge aren't sampled; a negative barrier means that the Fermi level lies in the band, and its size is rough", "VASP supplied the band edges' small steps from the k-mesh to the true extrema, and the spin–orbit shift", "SiGe is an ordered crystal, which stands for the alloy with equal parts"], "caution": "Some of these results are doubtful; see the notes after them.", "electron_barrier_eV": 0.87, "hole_barrier_eV": 0.16, "hse06_band_gap_eV": 1.03, "interface_energy_J_per_m2": -0.74, "interface_energy_with_no_reservoir_J_per_m2": -0.49, "values_are": "means over the cells", "cells_without_a_result": 0, "barrier_standard_error_eV": 0.1, "barrier_standard_error_is": "from the difference between a cell's two interfaces", "chemical_potentials_against_the_elements_eV": {"Si": 0.01, "Ge": 0.01, "Pt": -0.28, "In": -0.88}, "cells": [{"contact_face": "(100)", "contact_strains_percent": [-2.3, -2.3], "area_angstrom2": 61.5, "formula": "Ge36In12Pt42Si39", "electron_barrier_eV": 0.91, "hole_barrier_eV": 0.13, "interface_energy_J_per_m2": -0.92, "k_mesh": [4, 4, 1], "largest_force_eV_per_angstrom": 0.062, "relaxation_settled": true, "thickest_mixed_layer_angstrom": 3.0, "contact_atoms": 54, "contact_atoms_over_3.6_angstrom_from_the_semiconductors": 24, "structure_from_the_learned_potential": {"lattice_angstrom": [[7.841, 0.0, 0.0], [0.0, 7.841, 0.0], [1.077, 0.024, 39.732]], "species": ["In", "In", "Pt", "Pt", "In", "Pt", "Pt", "In", "Si", "Pt", "Pt", "Si", "Si", "Pt", "Pt", "Ge", "Pt", "Si", "Pt", "Pt", "Ge", "Ge", "Ge", "Si", "Si", "Si", "Si", "Ge", "Ge", "Ge", "Ge", "Si", "Si", "Si", "Si", "Ge", "Ge", "Ge", "Ge", "Si", "Si", "Si", "Si", "Ge", "Ge", "Ge", "Ge", "Si", "Si", "Si", "Si", "Ge", "Ge", "Ge", "Ge", "Si", "Si", "Si", "Si", "Ge", "Ge", "Ge", "Ge", "Si", "Si", "Si", "Si", "Ge", "Ge", "Ge", "Ge", "Si", "Si", "Si", "Si", "Ge", "Ge", "Ge", "Ge", "Si", "Si", "Si", "Ge", "Ge", "Si", "Pt", "Pt", "Pt", "Pt", "Ge", "Ge", "Si", "Si", "Pt", "Si", "Pt", "Pt", "Pt", "Pt", "Pt", "In", "In", "Pt", "In", "In", "Pt", "Pt", "Pt", "Pt", "Pt", "Pt", "Pt", "Pt", "In", "In", "In", "In", "Pt", "Pt", "Pt", "Pt", "Pt", "Pt", "Pt", "Pt", "Pt", "Pt", "Pt", "Pt"], "cartesian_positions_angstrom": [[5.965, 1.639, -15.236], [6.006, 5.091, -15.295], [4.225, 7.338, -15.261], [-0.097, 7.243, -15.213], [1.996, 5.485, -15.082], [3.836, 3.377, -15.171], [0.265, 3.332, -15.082], [2.076, 1.193, -14.861], [5.925, 7.263, -13.407], [4.102, 5.462, -13.231], [7.736, 0.922, -12.962], [3.953, 2.981, -12.841], [0.048, 3.32, -12.715], [7.699, 5.742, -12.608], [4.001, 0.558, -12.666], [2.145, 4.916, -11.704], [1.982, 2.441, -11.52], [5.694, 4.85, -11.509], [5.915, 2.544, -11.465], [3.939, 6.266, -10.515], [0.015, 1.036, -10.419], [3.908, 0.931, -10.243], [0.002, 6.375, -10.192], [1.95, 1.928, -9.11], [5.879, 1.91, -9.1], [2.131, 5.948, -9.054], [5.732, 5.922, -9.042], [1.966, 3.926, -7.706], [5.874, 3.905, -7.69], [1.953, 0.02, -7.585], [5.894, 7.849, -7.578], [3.917, 3.908, -6.274], [3.92, 0.014, -6.225], [0.002, 3.919, -6.285], [0.004, 0.003, -6.216], [3.921, 5.881, -4.852], [3.921, 1.96, -4.852], [0.0, 5.881, -4.852], [0.0, 1.96, -4.852], [5.881, 1.96, -3.465], [5.881, 5.881, -3.465], [1.96, 1.96, -3.465], [1.96, 5.881, -3.465], [5.881, 3.921, -2.079], [5.881, 0.0, -2.079], [1.96, 3.921, -2.079], [1.96, 0.0, -2.079], [0.0, 0.0, -0.693], [0.0, 3.921, -0.693], [3.921, 0.0, -0.693], [3.921, 3.921, -0.693], [0.0, 1.96, 0.693], [0.0, 5.881, 0.693], [3.921, 1.96, 0.693], [3.921, 5.881, 0.693], [1.96, 5.881, 2.079], [1.96, 1.96, 2.079], [5.881, 5.881, 2.079], [5.881, 1.96, 2.079], [1.96, 0.0, 3.465], [1.96, 3.921, 3.465], [5.881, 0.0, 3.465], [5.881, 3.921, 3.465], [3.921, 3.921, 4.852], [3.921, 0.0, 4.852], [7.841, 3.921, 4.852], [7.841, 0.0, 4.852], [3.936, 5.88, 6.22], [3.946, 1.955, 6.276], [7.821, 5.888, 6.2], [7.821, 1.954, 6.284], [1.944, 5.879, 7.54], [5.892, 5.898, 7.622], [1.971, 1.934, 7.649], [5.873, 1.956, 7.764], [1.934, 3.952, 8.934], [1.902, 7.774, 8.976], [5.941, 4.0, 9.083], [5.905, 7.774, 9.133], [3.862, 4.368, 10.281], [0.108, 4.074, 10.488], [0.055, 7.578, 10.49], [3.817, 7.504, 10.516], [0.059, 1.882, 11.524], [3.936, 2.805, 11.931], [0.444, 5.82, 12.092], [3.626, 5.742, 12.262], [2.985, 0.765, 12.633], [5.694, 1.474, 12.661], [6.008, 5.328, 12.908], [1.243, 4.186, 13.741], [1.366, 7.384, 13.81], [4.538, 7.364, 13.953], [0.416, 1.91, 13.938], [6.015, 3.241, 14.149], [3.465, 3.37, 14.156], [6.89, 7.21, 14.266], [1.224, 7.311, 16.181], [1.194, 3.505, 16.204], [4.964, 7.364, 16.275], [3.178, 5.364, 16.17], [3.093, 1.487, 16.193], [5.169, 3.385, 16.342], [7.027, 5.387, 16.308], [7.05, 1.403, 16.37], [7.047, 7.326, 18.359], [7.078, 3.423, 18.34], [3.115, 7.337, 18.299], [3.133, 3.422, 18.326], [1.194, 5.382, 18.308], [1.198, 1.462, 18.309], [5.072, 5.383, 18.363], [5.069, 1.449, 18.377], [7.049, 5.378, 20.385], [7.062, 1.446, 20.38], [3.129, 5.379, 20.415], [3.115, 1.455, 20.416], [1.204, 7.33, 20.394], [1.184, 3.415, 20.392], [5.046, 7.355, 20.425], [5.066, 3.406, 20.406], [7.061, 7.339, 22.366], [7.049, 3.39, 22.372], [3.131, 7.35, 22.559], [3.116, 3.407, 22.474], [1.194, 5.357, 22.48], [1.203, 1.444, 22.522], [5.07, 5.38, 22.461], [5.051, 1.472, 22.521]]}, "structure_relaxed_in_r2scan": {"lattice_angstrom": [[7.841, 0.0, 0.0], [0.0, 7.841, 0.0], [1.104, 0.026, 39.72]], "species": ["In", "In", "Pt", "Pt", "In", "Pt", "Pt", "In", "Si", "Pt", "Pt", "Si", "Si", "Pt", "Pt", "Ge", "Pt", "Si", "Pt", "Pt", "Ge", "Ge", "Ge", "Si", "Si", "Si", "Si", "Ge", "Ge", "Ge", "Ge", "Si", "Si", "Si", "Si", "Ge", "Ge", "Ge", "Ge", "Si", "Si", "Si", "Si", "Ge", "Ge", "Ge", "Ge", "Si", "Si", "Si", "Si", "Ge", "Ge", "Ge", "Ge", "Si", "Si", "Si", "Si", "Ge", "Ge", "Ge", "Ge", "Si", "Si", "Si", "Si", "Ge", "Ge", "Ge", "Ge", "Si", "Si", "Si", "Si", "Ge", "Ge", "Ge", "Ge", "Si", "Si", "Si", "Ge", "Ge", "Si", "Pt", "Pt", "Pt", "Pt", "Ge", "Ge", "Si", "Si", "Pt", "Si", "Pt", "Pt", "Pt", "Pt", "Pt", "In", "In", "Pt", "In", "In", "Pt", "Pt", "Pt", "Pt", "Pt", "Pt", "Pt", "Pt", "In", "In", "In", "In", "Pt", "Pt", "Pt", "Pt", "Pt", "Pt", "Pt", "Pt", "Pt", "Pt", "Pt", "Pt"], "cartesian_positions_angstrom": [[5.955, 1.686, -15.257], [5.991, 5.112, -15.305], [4.233, 7.367, -15.237], [-0.144, 7.276, -15.225], [1.97, 5.526, -15.066], [3.819, 3.414, -15.139], [0.248, 3.357, -15.073], [2.067, 1.208, -14.853], [5.93, 7.292, -13.43], [4.096, 5.474, -13.211], [7.767, 0.942, -12.962], [3.93, 3.003, -12.828], [0.016, 3.357, -12.726], [7.7, 5.794, -12.611], [3.996, 0.566, -12.633], [2.133, 4.998, -11.688], [1.945, 2.506, -11.529], [5.724, 4.897, -11.512], [5.906, 2.572, -11.494], [3.958, 6.273, -10.478], [0.006, 1.03, -10.416], [3.914, 0.973, -10.208], [0.011, 6.372, -10.148], [1.949, 1.943, -9.107], [5.893, 1.926, -9.091], [2.133, 5.931, -9.048], [5.754, 5.904, -9.028], [1.978, 3.929, -7.696], [5.884, 3.905, -7.674], [1.943, 0.02, -7.604], [5.894, 7.847, -7.591], [3.923, 3.903, -6.263], [3.916, 0.006, -6.232], [0.012, 3.919, -6.279], [0.002, -0.002, -6.215], [3.921, 5.881, -4.852], [3.921, 1.96, -4.852], [0.0, 5.881, -4.852], [0.0, 1.96, -4.852], [5.881, 1.96, -3.465], [5.881, 5.881, -3.465], [1.96, 1.96, -3.465], [1.96, 5.881, -3.465], [5.881, 3.921, -2.079], [5.881, 0.0, -2.079], [1.96, 3.921, -2.079], [1.96, 0.0, -2.079], [0.0, 0.0, -0.693], [0.0, 3.921, -0.693], [3.921, 0.0, -0.693], [3.921, 3.921, -0.693], [0.0, 1.96, 0.693], [0.0, 5.881, 0.693], [3.921, 1.96, 0.693], [3.921, 5.881, 0.693], [1.96, 5.881, 2.079], [1.96, 1.96, 2.079], [5.881, 5.881, 2.079], [5.881, 1.96, 2.079], [1.96, 0.0, 3.465], [1.96, 3.921, 3.465], [5.881, 0.0, 3.465], [5.881, 3.921, 3.465], [3.921, 3.921, 4.852], [3.921, 0.0, 4.852], [7.841, 3.921, 4.852], [7.841, 0.0, 4.852], [3.939, 5.875, 6.232], [3.943, 1.95, 6.266], [7.818, 5.883, 6.203], [7.807, 1.954, 6.286], [1.941, 5.846, 7.546], [5.899, 5.867, 7.634], [1.969, 1.931, 7.631], [5.856, 1.937, 7.762], [1.942, 3.92, 8.963], [1.886, 7.768, 8.955], [5.92, 3.962, 9.107], [5.925, 7.751, 9.139], [3.854, 4.367, 10.338], [0.095, 3.981, 10.488], [0.078, 7.541, 10.495], [3.814, 7.456, 10.449], [0.182, 1.814, 11.641], [3.958, 2.869, 12.059], [0.386, 5.747, 12.048], [3.49, 5.816, 12.322], [3.135, 0.773, 12.548], [5.826, 1.584, 12.78], [5.967, 5.436, 12.776], [0.982, 4.065, 13.718], [1.551, 7.149, 13.656], [4.635, 7.416, 13.913], [0.84, 1.644, 14.021], [5.608, 3.472, 14.072], [3.252, 3.515, 14.242], [6.976, 7.221, 14.215], [1.261, 7.354, 16.046], [1.156, 3.536, 16.2], [5.028, 7.424, 16.208], [3.195, 5.428, 16.199], [3.111, 1.527, 16.2], [5.156, 3.411, 16.338], [7.02, 5.417, 16.262], [7.064, 1.476, 16.264], [7.069, 7.387, 18.285], [7.081, 3.458, 18.322], [3.132, 7.39, 18.244], [3.134, 3.464, 18.341], [1.186, 5.445, 18.259], [1.194, 1.496, 18.288], [5.095, 5.44, 18.36], [5.092, 1.489, 18.381], [7.064, 5.436, 20.353], [7.072, 1.474, 20.365], [3.137, 5.426, 20.391], [3.128, 1.494, 20.408], [1.228, 7.371, 20.348], [1.193, 3.466, 20.365], [5.049, 7.396, 20.398], [5.086, 3.454, 20.392], [7.067, 7.374, 22.327], [7.061, 3.438, 22.331], [3.138, 7.386, 22.551], [3.127, 3.457, 22.459], [1.206, 5.4, 22.453], [1.208, 1.488, 22.476], [5.076, 5.422, 22.44], [5.055, 1.512, 22.501]]}}, {"contact_face": "(110)", "contact_strains_percent": [3.6, -2.3], "area_angstrom2": 92.2, "formula": "Ge54In16Pt57Si59", "electron_barrier_eV": 0.83, "hole_barrier_eV": 0.21, "interface_energy_J_per_m2": -0.71, "rough_electron_barriers_at_the_semiconductors_upper_and_lower_faces_from_the_field_in_its_middle_eV": [1.04, 0.61], "k_mesh": [4, 2, 1], "largest_force_eV_per_angstrom": 0.099, "relaxation_settled": true, "thickest_mixed_layer_angstrom": 4.7, "contact_atoms": 73, "contact_atoms_over_3.6_angstrom_from_the_semiconductors": 31, "structure_from_the_learned_potential": {"lattice_angstrom": [[7.841, 0.0, 0.0], [0.0, 11.762, 0.0], [0.8, 3.645, 38.94]], "species": ["Pt", "Pt", "Pt", "Pt", "Pt", "Pt", "Pt", "Pt", "In", "Pt", "In", "Pt", "Pt", "In", "In", "Pt", "Pt", "Si", "Si", "Pt", "Pt", "Si", "Pt", "Pt", "Pt", "Si", "Si", "Si", "Pt", "Pt", "Ge", "Ge", "Ge", "Ge", "Ge", "Ge", "Si", "Si", "Si", "Si", "Si", "Si", "Ge", "Ge", "Ge", "Ge", "Ge", "Ge", "Si", "Si", "Si", "Si", "Si", "Si", "Ge", "Ge", "Ge", "Ge", "Ge", "Ge", "Si", "Si", "Si", "Si", "Si", "Si", "Ge", "Ge", "Ge", "Ge", "Ge", "Ge", "Si", "Si", "Si", "Si", "Si", "Si", "Ge", "Ge", "Ge", "Ge", "Ge", "Ge", "Si", "Si", "Si", "Si", "Si", "Si", "Ge", "Ge", "Ge", "Ge", "Ge", "Ge", "Si", "Si", "Si", "Si", "Si", "Si", "Ge", "Ge", "Ge", "Ge", "Ge", "Ge", "Si", "Si", "Si", "Si", "Si", "Si", "Ge", "Ge", "Ge", "Ge", "Ge", "Ge", "Si", "Si", "Si", "Si", "Pt", "Si", "Ge", "Ge", "Si", "Pt", "Ge", "Pt", "Ge", "Ge", "Pt", "Ge", "Pt", "Si", "Pt", "Si", "Pt", "Pt", "Pt", "Pt", "Pt", "Pt", "Si", "Si", "Si", "Pt", "Pt", "In", "In", "In", "In", "Pt", "Pt", "Pt", "Pt", "Pt", "Pt", "Pt", "Pt", "Pt", "Pt", "Pt", "In", "In", "In", "In", "Pt", "Pt", "Pt", "Pt", "Pt", "Pt", "Pt", "Pt", "Pt", "Pt", "Pt", "Pt", "In", "In", "In", "In"], "cartesian_positions_angstrom": [[5.854, 6.47, -16.177], [1.963, 6.518, -16.159], [1.982, 3.593, -16.125], [5.842, 3.607, -16.127], [1.913, 9.437, -16.09], [5.84, 9.433, -16.08], [1.957, 0.569, -15.892], [5.864, 0.551, -15.865], [0.035, 5.11, -14.785], [7.775, 7.94, -14.737], [7.813, 10.677, -14.574], [3.932, 2.164, -14.592], [7.824, 2.202, -14.559], [3.873, 5.329, -14.594], [3.881, 10.277, -14.42], [5.23, 7.731, -13.853], [2.483, 7.797, -13.769], [1.975, 1.162, -13.559], [5.865, 1.174, -13.516], [2.0, 3.63, -13.251], [5.796, 3.685, -13.244], [0.358, 8.083, -12.461], [3.934, 0.315, -12.367], [7.855, 0.435, -12.317], [6.9, 6.153, -12.372], [0.024, 3.932, -11.978], [3.96, 7.688, -11.877], [3.894, 3.896, -11.827], [2.147, 9.205, -11.405], [6.098, 8.723, -11.35], [4.215, 10.354, -10.677], [0.031, 10.408, -10.647], [3.926, 1.944, -10.45], [7.815, 2.078, -10.411], [3.885, 5.821, -10.398], [7.758, 5.66, -10.178], [5.997, 9.773, -9.144], [2.01, 9.857, -9.132], [1.968, 2.011, -9.062], [5.858, 1.974, -9.029], [1.96, 5.905, -9.004], [5.773, 5.828, -8.914], [2.005, 0.037, -7.692], [5.94, -0.013, -7.681], [1.943, 7.91, -7.673], [5.867, 7.862, -7.634], [1.949, 3.933, -7.612], [5.83, 3.871, -7.553], [3.962, -0.009, -6.277], [3.88, 3.914, -6.202], [3.899, 7.862, -6.254], [0.042, -0.008, -6.268], [-0.014, 3.917, -6.229], [-0.004, 7.854, -6.252], [3.921, 1.96, -4.852], [3.921, 5.881, -4.852], [3.921, 9.802, -4.852], [0.0, 1.96, -4.852], [0.0, 5.881, -4.852], [0.0, 9.802, -4.852], [5.881, 9.802, -3.465], [5.881, 1.96, -3.465], [5.881, 5.881, -3.465], [1.96, 9.802, -3.465], [1.96, 1.96, -3.465], [1.96, 5.881, -3.465], [5.881, 0.0, -2.079], [5.881, 3.921, -2.079], [5.881, 7.841, -2.079], [1.96, 0.0, -2.079], [1.96, 3.921, -2.079], [1.96, 7.841, -2.079], [0.0, 7.841, -0.693], [0.0, 0.0, -0.693], [0.0, 3.921, -0.693], [3.921, 7.841, -0.693], [3.921, 0.0, -0.693], [3.921, 3.921, -0.693], [0.0, 9.802, 0.693], [0.0, 1.96, 0.693], [0.0, 5.881, 0.693], [3.921, 9.802, 0.693], [3.921, 1.96, 0.693], [3.921, 5.881, 0.693], [1.96, 5.881, 2.079], [1.96, 9.802, 2.079], [1.96, 1.96, 2.079], [5.881, 5.881, 2.079], [5.881, 9.802, 2.079], [5.881, 1.96, 2.079], [1.96, 7.841, 3.465], [1.96, 0.0, 3.465], [1.96, 3.921, 3.465], [5.881, 7.841, 3.465], [5.881, 0.0, 3.465], [5.881, 3.921, 3.465], [3.921, 3.921, 4.852], [3.921, 7.841, 4.852], [3.921, 0.0, 4.852], [7.841, 3.921, 4.852], [7.841, 7.841, 4.852], [7.841, 0.0, 4.852], [3.915, 5.879, 6.278], [3.919, 9.812, 6.274], [3.941, 1.95, 6.164], [7.822, 5.888, 6.279], [7.836, 9.8, 6.289], [7.86, 1.953, 6.191], [5.884, 1.893, 7.522], [2.001, 1.94, 7.519], [1.945, 5.874, 7.69], [1.968, 9.837, 7.702], [5.865, 5.895, 7.722], [5.861, 9.835, 7.713], [5.921, 3.8, 8.922], [1.969, 3.829, 8.963], [1.892, 0.099, 9.039], [1.961, 7.852, 9.088], [5.95, 0.068, 9.087], [5.776, 7.89, 9.149], [0.012, 3.135, 10.195], [3.977, 3.578, 10.303], [3.898, 0.372, 10.323], [7.808, 8.004, 10.412], [0.023, 0.652, 10.559], [3.81, 7.808, 10.671], [4.307, 5.59, 11.528], [0.026, 10.146, 11.622], [0.182, 6.255, 11.955], [4.006, 2.057, 12.049], [1.462, 1.834, 12.224], [0.111, 3.933, 12.388], [6.322, 0.856, 12.516], [3.82, 11.149, 12.539], [3.339, 8.739, 12.793], [2.254, 6.49, 13.084], [6.141, 5.808, 13.235], [5.736, 3.301, 13.388], [6.035, 10.26, 13.417], [5.413, 7.972, 13.494], [3.596, 4.476, 13.713], [0.983, 9.898, 13.878], [2.457, 0.706, 14.187], [7.54, 2.084, 14.393], [0.589, 7.131, 14.823], [0.931, 4.52, 14.918], [2.465, 2.842, 15.275], [2.368, 8.686, 15.302], [7.121, 9.002, 15.347], [4.882, 2.87, 15.611], [4.701, 8.769, 15.678], [4.77, 11.745, 15.723], [4.57, 5.962, 15.745], [0.553, 11.714, 15.88], [6.942, 4.408, 16.879], [6.75, 7.21, 17.093], [2.754, 1.328, 17.136], [2.559, 7.174, 17.126], [2.711, 10.237, 17.112], [2.66, 4.349, 17.171], [6.637, 1.537, 17.224], [6.586, 10.255, 17.249], [0.757, 11.669, 18.596], [0.764, 5.725, 18.623], [4.688, 11.675, 18.66], [4.75, 5.685, 18.514], [0.763, 8.73, 18.551], [0.859, 2.769, 18.688], [4.664, 8.62, 18.558], [4.632, 2.84, 18.647], [2.766, 7.188, 19.991], [2.75, 1.36, 20.05], [6.643, 7.174, 19.968], [6.636, 1.395, 20.048], [2.753, 10.146, 19.965], [2.763, 4.317, 20.086], [6.631, 10.133, 20.0], [6.655, 4.252, 20.003], [0.788, 8.64, 21.34], [0.768, 2.885, 21.514], [4.701, 8.672, 21.403], [4.699, 2.844, 21.576], [0.765, 5.729, 21.497], [0.765, 11.619, 21.363], [4.732, 5.707, 21.467], [4.706, 11.638, 21.508]]}, "structure_relaxed_in_r2scan": {"lattice_angstrom": [[7.841, 0.0, 0.0], [0.0, 11.762, 0.0], [0.796, 3.572, 38.939]], "species": ["Pt", "Pt", "Pt", "Pt", "Pt", "Pt", "Pt", "Pt", "In", "Pt", "In", "Pt", "Pt", "In", "In", "Pt", "Pt", "Si", "Si", "Pt", "Pt", "Si", "Pt", "Pt", "Pt", "Si", "Si", "Si", "Pt", "Pt", "Ge", "Ge", "Ge", "Ge", "Ge", "Ge", "Si", "Si", "Si", "Si", "Si", "Si", "Ge", "Ge", "Ge", "Ge", "Ge", "Ge", "Si", "Si", "Si", "Si", "Si", "Si", "Ge", "Ge", "Ge", "Ge", "Ge", "Ge", "Si", "Si", "Si", "Si", "Si", "Si", "Ge", "Ge", "Ge", "Ge", "Ge", "Ge", "Si", "Si", "Si", "Si", "Si", "Si", "Ge", "Ge", "Ge", "Ge", "Ge", "Ge", "Si", "Si", "Si", "Si", "Si", "Si", "Ge", "Ge", "Ge", "Ge", "Ge", "Ge", "Si", "Si", "Si", "Si", "Si", "Si", "Ge", "Ge", "Ge", "Ge", "Ge", "Ge", "Si", "Si", "Si", "Si", "Si", "Si", "Ge", "Ge", "Ge", "Ge", "Ge", "Ge", "Si", "Si", "Si", "Si", "Pt", "Si", "Ge", "Ge", "Si", "Pt", "Ge", "Pt", "Ge", "Ge", "Pt", "Ge", "Pt", "Si", "Pt", "Si", "Pt", "Pt", "Pt", "Pt", "Pt", "Pt", "Si", "Si", "Si", "Pt", "Pt", "In", "In", "In", "In", "Pt", "Pt", "Pt", "Pt", "Pt", "Pt", "Pt", "Pt", "Pt", "Pt", "Pt", "In", "In", "In", "In", "Pt", "Pt", "Pt", "Pt", "Pt", "Pt", "Pt", "Pt", "Pt", "Pt", "Pt", "Pt", "In", "In", "In", "In"], "cartesian_positions_angstrom": [[5.866, 6.552, -16.18], [1.96, 6.572, -16.127], [1.978, 3.642, -16.112], [5.836, 3.67, -16.13], [1.911, 9.459, -16.096], [5.856, 9.434, -16.1], [1.942, 0.577, -15.818], [5.872, 0.513, -15.762], [0.014, 5.132, -14.797], [7.79, 7.955, -14.722], [7.825, 10.678, -14.557], [3.942, 2.158, -14.603], [7.812, 2.21, -14.563], [3.897, 5.367, -14.608], [3.9, 10.257, -14.432], [5.264, 7.736, -13.807], [2.473, 7.779, -13.721], [1.982, 1.214, -13.488], [5.861, 1.205, -13.428], [2.009, 3.656, -13.269], [5.81, 3.704, -13.256], [0.354, 8.101, -12.448], [3.923, 0.337, -12.381], [7.858, 0.504, -12.308], [6.938, 6.155, -12.313], [0.041, 3.939, -12.012], [3.958, 7.716, -11.847], [3.898, 3.924, -11.837], [2.128, 9.225, -11.41], [6.08, 8.837, -11.403], [4.18, 10.395, -10.669], [0.04, 10.471, -10.657], [3.917, 1.98, -10.462], [7.823, 2.124, -10.376], [3.91, 5.83, -10.392], [7.789, 5.61, -10.137], [5.985, 9.759, -9.14], [1.959, 9.832, -9.123], [1.976, 1.999, -9.053], [5.848, 1.977, -9.039], [1.997, 5.885, -8.984], [5.783, 5.819, -8.909], [1.996, 0.023, -7.694], [5.936, -0.008, -7.693], [1.935, 7.89, -7.662], [5.871, 7.85, -7.632], [1.962, 3.919, -7.602], [5.832, 3.867, -7.551], [3.954, -0.012, -6.281], [3.89, 3.911, -6.193], [3.899, 7.859, -6.251], [0.037, -0.013, -6.269], [-0.009, 3.913, -6.23], [-0.007, 7.851, -6.243], [3.921, 1.96, -4.852], [3.921, 5.881, -4.852], [3.921, 9.802, -4.852], [0.0, 1.96, -4.852], [0.0, 5.881, -4.852], [0.0, 9.802, -4.852], [5.881, 9.802, -3.465], [5.881, 1.96, -3.465], [5.881, 5.881, -3.465], [1.96, 9.802, -3.465], [1.96, 1.96, -3.465], [1.96, 5.881, -3.465], [5.881, 0.0, -2.079], [5.881, 3.921, -2.079], [5.881, 7.841, -2.079], [1.96, 0.0, -2.079], [1.96, 3.921, -2.079], [1.96, 7.841, -2.079], [0.0, 7.841, -0.693], [0.0, 0.0, -0.693], [0.0, 3.921, -0.693], [3.921, 7.841, -0.693], [3.921, 0.0, -0.693], [3.921, 3.921, -0.693], [0.0, 9.802, 0.693], [0.0, 1.96, 0.693], [0.0, 5.881, 0.693], [3.921, 9.802, 0.693], [3.921, 1.96, 0.693], [3.921, 5.881, 0.693], [1.96, 5.881, 2.079], [1.96, 9.802, 2.079], [1.96, 1.96, 2.079], [5.881, 5.881, 2.079], [5.881, 9.802, 2.079], [5.881, 1.96, 2.079], [1.96, 7.841, 3.465], [1.96, 0.0, 3.465], [1.96, 3.921, 3.465], [5.881, 7.841, 3.465], [5.881, 0.0, 3.465], [5.881, 3.921, 3.465], [3.921, 3.921, 4.852], [3.921, 7.841, 4.852], [3.921, 0.0, 4.852], [7.841, 3.921, 4.852], [7.841, 7.841, 4.852], [7.841, 0.0, 4.852], [3.914, 5.878, 6.273], [3.919, 9.817, 6.264], [3.948, 1.951, 6.178], [7.822, 5.889, 6.268], [7.84, 9.807, 6.287], [7.866, 1.951, 6.195], [5.899, 1.896, 7.53], [2.009, 1.95, 7.527], [1.943, 5.862, 7.672], [1.977, 9.862, 7.689], [5.868, 5.891, 7.703], [5.86, 9.854, 7.694], [5.954, 3.81, 8.927], [1.955, 3.84, 8.981], [1.895, 0.11, 9.052], [1.933, 7.859, 9.037], [5.973, 0.066, 9.099], [5.788, 7.9, 9.108], [0.018, 3.134, 10.255], [3.994, 3.57, 10.262], [3.917, 0.397, 10.325], [7.802, 8.03, 10.407], [0.038, 0.668, 10.594], [3.803, 7.794, 10.57], [4.272, 5.597, 11.447], [0.031, 10.158, 11.607], [0.096, 6.344, 12.022], [4.0, 2.098, 12.07], [1.452, 1.916, 12.223], [0.067, 4.004, 12.453], [6.353, 0.896, 12.541], [3.828, 11.197, 12.568], [3.161, 8.798, 12.6], [2.273, 6.456, 12.981], [6.016, 5.918, 13.196], [5.766, 3.373, 13.384], [6.046, 10.305, 13.468], [5.195, 8.079, 13.42], [3.579, 4.485, 13.708], [0.998, 9.9, 13.885], [2.469, 0.783, 14.2], [7.541, 2.108, 14.47], [0.622, 7.146, 14.707], [0.909, 4.55, 14.993], [2.455, 2.879, 15.27], [2.376, 8.683, 15.315], [7.106, 8.976, 15.293], [4.888, 2.888, 15.57], [4.706, 8.757, 15.704], [4.75, 11.709, 15.71], [4.573, 5.963, 15.745], [0.579, 11.689, 15.89], [6.887, 4.376, 16.926], [6.818, 7.171, 17.016], [2.767, 1.322, 17.112], [2.577, 7.157, 17.134], [2.71, 10.197, 17.147], [2.69, 4.314, 17.173], [6.612, 1.527, 17.192], [6.582, 10.211, 17.22], [0.748, 11.626, 18.599], [0.782, 5.687, 18.603], [4.678, 11.635, 18.666], [4.75, 5.665, 18.528], [0.769, 8.689, 18.566], [0.867, 2.735, 18.69], [4.672, 8.569, 18.579], [4.617, 2.814, 18.678], [2.767, 7.152, 20.018], [2.749, 1.337, 20.042], [6.662, 7.121, 19.954], [6.636, 1.392, 20.017], [2.75, 10.105, 19.989], [2.748, 4.31, 20.104], [6.618, 10.076, 19.982], [6.659, 4.241, 19.994], [0.783, 8.604, 21.344], [0.764, 2.866, 21.507], [4.696, 8.65, 21.424], [4.699, 2.824, 21.575], [0.752, 5.69, 21.526], [0.76, 11.581, 21.34], [4.736, 5.669, 21.494], [4.698, 11.604, 21.482]]}}, {"contact_face": "(100)", "contact_strains_percent": [-2.3, -2.3], "area_angstrom2": 76.9, "formula": "Ge39In15Pt54Si44", "electron_barrier_eV": 0.89, "hole_barrier_eV": 0.15, "interface_energy_J_per_m2": -0.6, "rough_electron_barriers_at_the_semiconductors_upper_and_lower_faces_from_the_field_in_its_middle_eV": [0.65, 1.12], "depth_of_the_deepest_atom_whose_bonding_differs_from_the_bulks_angstrom": 4.3, "k_mesh": [4, 4, 1], "largest_force_eV_per_angstrom": 0.145, "relaxation_settled": true, "thickest_mixed_layer_angstrom": 3.2, "contact_atoms": 69, "contact_atoms_over_3.6_angstrom_from_the_semiconductors": 30, "structure_from_the_learned_potential": {"lattice_angstrom": [[3.921, 7.841, 0.0], [-7.841, 3.921, 0.0], [0.613, -4.695, 37.295]], "species": ["Pt", "In", "In", "In", "In", "In", "Pt", "Pt", "Pt", "Pt", "Si", "Si", "Pt", "Pt", "Si", "Ge", "Pt", "Pt", "Si", "Pt", "Ge", "Ge", "Ge", "Ge", "Pt", "Pt", "Pt", "Pt", "Pt", "Si", "Si", "Si", "Si", "Si", "Ge", "Ge", "Ge", "Ge", "Ge", "Si", "Si", "Si", "Si", "Si", "Ge", "Ge", "Ge", "Ge", "Ge", "Si", "Si", "Si", "Si", "Si", "Ge", "Ge", "Ge", "Ge", "Ge", "Si", "Si", "Si", "Si", "Si", "Ge", "Ge", "Ge", "Ge", "Ge", "Si", "Si", "Si", "Si", "Si", "Ge", "Ge", "Ge", "Ge", "Ge", "Si", "Si", "Si", "Si", "Si", "Ge", "Ge", "Ge", "Ge", "Ge", "Si", "Si", "Si", "Ge", "Si", "Si", "Pt", "Ge", "Pt", "Ge", "Ge", "Pt", "Pt", "Pt", "Si", "Si", "Pt", "Si", "Pt", "Si", "Pt", "Pt", "Pt", "Si", "Pt", "In", "Pt", "Pt", "Pt", "In", "In", "In", "In", "Pt", "Pt", "Pt", "Pt", "Pt", "Pt", "Pt", "Pt", "Pt", "Pt", "In", "In", "In", "In", "In", "Pt", "Pt", "Pt", "Pt", "Pt", "Pt", "Pt", "Pt", "Pt", "Pt", "Pt", "Pt", "Pt", "Pt", "Pt"], "cartesian_positions_angstrom": [[-4.548, 10.116, -15.638], [0.544, 6.734, -15.498], [-2.739, 4.373, -15.488], [-1.885, 9.689, -15.469], [-4.694, 7.123, -15.496], [-0.242, 1.142, -15.429], [-3.085, 1.59, -15.33], [0.078, 4.099, -15.314], [2.253, 4.672, -13.514], [-1.02, 7.707, -13.344], [-4.323, 10.569, -13.4], [-0.787, 5.252, -13.359], [0.569, 2.446, -13.177], [-3.228, 5.822, -13.218], [-3.627, 2.155, -13.13], [-5.472, 4.813, -13.068], [2.262, 8.509, -12.685], [-2.054, 10.292, -12.514], [-3.335, 8.082, -12.408], [-1.781, 3.524, -12.133], [0.377, 7.538, -11.283], [1.81, 3.825, -11.287], [-7.817, 3.894, -11.007], [-3.599, 4.422, -10.827], [0.021, 5.301, -10.452], [-3.833, 2.009, -10.51], [-3.879, 9.44, -10.347], [0.01, 2.28, -10.367], [-4.034, 6.656, -10.305], [-1.925, 5.9, -9.14], [-1.837, 9.74, -9.133], [1.954, 5.781, -9.041], [-1.942, 1.993, -9.024], [-5.933, 5.964, -8.954], [-1.921, 7.819, -7.663], [-5.867, 3.886, -7.693], [1.956, 7.818, -7.678], [-1.994, 3.967, -7.634], [1.939, 3.933, -7.508], [0.024, 7.838, -6.257], [-3.947, 3.924, -6.254], [-3.879, 7.845, -6.247], [0.008, -0.012, -6.293], [-0.053, 3.93, -6.22], [-3.921, 1.96, -4.852], [-3.921, 5.881, -4.852], [-3.921, 9.802, -4.852], [0.0, 1.96, -4.852], [0.0, 5.881, -4.852], [1.96, 5.881, -3.465], [-1.96, 1.96, -3.465], [-1.96, 5.881, -3.465], [-1.96, 9.802, -3.465], [-5.881, 5.881, -3.465], [1.96, 7.841, -2.079], [-1.96, 3.921, -2.079], [-1.96, 7.841, -2.079], [-5.881, 3.921, -2.079], [1.96, 3.921, -2.079], [-3.921, 7.841, -0.693], [0.0, 0.0, -0.693], [0.0, 3.921, -0.693], [0.0, 7.841, -0.693], [-3.921, 3.921, -0.693], [-3.921, 9.802, 0.693], [0.0, 1.96, 0.693], [0.0, 5.881, 0.693], [-3.921, 1.96, 0.693], [-3.921, 5.881, 0.693], [-1.96, 5.881, 2.079], [-1.96, 9.802, 2.079], [-5.881, 5.881, 2.079], [1.96, 5.881, 2.079], [-1.96, 1.96, 2.079], [-1.96, 7.841, 3.465], [-5.881, 3.921, 3.465], [1.96, 3.921, 3.465], [1.96, 7.841, 3.465], [-1.96, 3.921, 3.465], [0.0, 3.921, 4.852], [0.0, 7.841, 4.852], [-3.921, 3.921, 4.852], [-3.921, 7.841, 4.852], [0.0, 0.0, 4.852], [-0.089, 5.878, 6.245], [-4.02, 2.041, 6.294], [-3.954, 5.873, 6.241], [-3.902, 9.782, 6.2], [0.025, 1.942, 6.264], [-5.894, 8.925, 7.208], [-2.033, 6.076, 7.651], [-1.972, 2.221, 7.614], [-5.873, 5.463, 7.803], [-1.67, 10.702, 8.127], [1.378, 5.892, 9.336], [-3.786, 9.772, 8.681], [2.007, 8.126, 8.944], [-5.628, 7.516, 9.144], [-1.842, 4.212, 9.13], [-2.104, 7.957, 9.269], [-0.107, 9.542, 9.659], [-6.572, 5.415, 10.65], [-0.235, 5.28, 10.841], [-4.929, 3.652, 10.812], [-3.601, 11.103, 10.713], [-1.532, 0.817, 11.296], [0.02, 7.767, 11.377], [-5.162, 9.455, 11.341], [-4.906, 6.986, 11.496], [-2.552, 6.799, 11.452], [-2.724, 3.958, 11.404], [-2.122, 9.525, 11.703], [-0.358, 3.01, 11.663], [1.376, 4.082, 13.272], [-6.758, 5.258, 13.527], [-4.055, 5.582, 13.463], [-0.744, 7.85, 13.618], [-1.538, 2.334, 13.636], [2.004, 7.2, 13.641], [-4.322, 2.748, 13.617], [-1.257, 5.148, 13.638], [-3.566, 8.446, 13.717], [-0.004, 3.451, 15.64], [-2.415, 6.651, 15.668], [-4.747, 9.738, 15.716], [0.766, 8.954, 15.678], [-5.504, 4.252, 15.638], [-2.766, 3.885, 15.654], [-5.154, 7.005, 15.582], [0.361, 6.199, 15.629], [-1.973, 9.38, 15.731], [-0.43, 0.685, 15.627], [-1.212, 5.044, 17.704], [-3.558, 8.203, 17.778], [1.926, 7.373, 17.745], [-4.338, 2.7, 17.73], [-6.687, 5.826, 17.72], [-1.564, 2.285, 17.702], [-3.966, 5.465, 17.697], [1.531, 4.644, 17.712], [-0.825, 7.759, 17.765], [-3.172, 10.931, 17.748], [-0.064, 3.487, 19.791], [-2.355, 6.648, 19.814], [-4.733, 9.801, 19.905], [0.76, 8.947, 19.732], [-5.537, 4.251, 19.768], [-2.764, 3.832, 19.743], [-5.142, 7.058, 19.765], [0.337, 6.225, 19.845], [-1.976, 9.386, 19.918], [-0.439, 0.778, 19.811]]}, "structure_relaxed_in_r2scan": {"lattice_angstrom": [[3.921, 7.841, 0.0], [-7.841, 3.921, 0.0], [0.328, -4.774, 37.452]], "species": ["Pt", "In", "In", "In", "In", "In", "Pt", "Pt", "Pt", "Pt", "Si", "Si", "Pt", "Pt", "Si", "Ge", "Pt", "Pt", "Si", "Pt", "Ge", "Ge", "Ge", "Ge", "Pt", "Pt", "Pt", "Pt", "Pt", "Si", "Si", "Si", "Si", "Si", "Ge", "Ge", "Ge", "Ge", "Ge", "Si", "Si", "Si", "Si", "Si", "Ge", "Ge", "Ge", "Ge", "Ge", "Si", "Si", "Si", "Si", "Si", "Ge", "Ge", "Ge", "Ge", "Ge", "Si", "Si", "Si", "Si", "Si", "Ge", "Ge", "Ge", "Ge", "Ge", "Si", "Si", "Si", "Si", "Si", "Ge", "Ge", "Ge", "Ge", "Ge", "Si", "Si", "Si", "Si", "Si", "Ge", "Ge", "Ge", "Ge", "Ge", "Si", "Si", "Si", "Ge", "Si", "Si", "Pt", "Ge", "Pt", "Ge", "Ge", "Pt", "Pt", "Pt", "Si", "Si", "Pt", "Si", "Pt", "Si", "Pt", "Pt", "Pt", "Si", "Pt", "In", "Pt", "Pt", "Pt", "In", "In", "In", "In", "Pt", "Pt", "Pt", "Pt", "Pt", "Pt", "Pt", "Pt", "Pt", "Pt", "In", "In", "In", "In", "In", "Pt", "Pt", "Pt", "Pt", "Pt", "Pt", "Pt", "Pt", "Pt", "Pt", "Pt", "Pt", "Pt", "Pt", "Pt"], "cartesian_positions_angstrom": [[-4.51, 9.95, -15.634], [0.583, 6.577, -15.488], [-2.706, 4.192, -15.521], [-1.849, 9.508, -15.451], [-4.583, 6.977, -15.537], [-0.209, 1.018, -15.413], [-3.055, 1.425, -15.321], [0.127, 3.938, -15.344], [2.292, 4.468, -13.534], [-1.013, 7.484, -13.305], [-4.334, 10.373, -13.388], [-0.845, 5.047, -13.449], [0.541, 2.309, -13.121], [-3.236, 5.71, -13.279], [-3.609, 1.98, -13.127], [-5.49, 4.667, -13.129], [2.234, 8.337, -12.743], [-2.046, 10.132, -12.556], [-3.354, 7.957, -12.372], [-1.77, 3.397, -12.074], [0.365, 7.493, -11.25], [1.784, 3.8, -11.249], [-7.782, 3.862, -11.079], [-3.685, 4.43, -11.002], [0.028, 5.311, -10.338], [-3.838, 2.0, -10.512], [-3.845, 9.42, -10.303], [0.015, 2.216, -10.333], [-4.006, 6.617, -10.232], [-1.971, 5.915, -9.09], [-1.803, 9.749, -9.095], [1.986, 5.788, -9.013], [-1.956, 1.988, -9.007], [-5.932, 5.936, -8.923], [-1.93, 7.823, -7.632], [-5.866, 3.881, -7.675], [1.953, 7.823, -7.672], [-1.976, 3.965, -7.635], [1.943, 3.928, -7.5], [0.026, 7.84, -6.239], [-3.933, 3.922, -6.242], [-3.886, 7.844, -6.222], [0.003, -0.013, -6.275], [-0.048, 3.926, -6.208], [-3.921, 1.96, -4.852], [-3.921, 5.881, -4.852], [-3.921, 9.802, -4.852], [0.0, 1.96, -4.852], [0.0, 5.881, -4.852], [1.96, 5.881, -3.465], [-1.96, 1.96, -3.465], [-1.96, 5.881, -3.465], [-1.96, 9.802, -3.465], [-5.881, 5.881, -3.465], [1.96, 7.841, -2.079], [-1.96, 3.921, -2.079], [-1.96, 7.841, -2.079], [-5.881, 3.921, -2.079], [1.96, 3.921, -2.079], [-3.921, 7.841, -0.693], [0.0, 0.0, -0.693], [0.0, 3.921, -0.693], [0.0, 7.841, -0.693], [-3.921, 3.921, -0.693], [-3.921, 9.802, 0.693], [0.0, 1.96, 0.693], [0.0, 5.881, 0.693], [-3.921, 1.96, 0.693], [-3.921, 5.881, 0.693], [-1.96, 5.881, 2.079], [-1.96, 9.802, 2.079], [-5.881, 5.881, 2.079], [1.96, 5.881, 2.079], [-1.96, 1.96, 2.079], [-1.96, 7.841, 3.465], [-5.881, 3.921, 3.465], [1.96, 3.921, 3.465], [1.96, 7.841, 3.465], [-1.96, 3.921, 3.465], [0.0, 3.921, 4.852], [0.0, 7.841, 4.852], [-3.921, 3.921, 4.852], [-3.921, 7.841, 4.852], [0.0, 0.0, 4.852], [-0.049, 5.875, 6.235], [-4.057, 2.058, 6.3], [-3.937, 5.877, 6.229], [-3.975, 9.788, 6.229], [0.07, 1.92, 6.222], [-5.92, 9.063, 7.461], [-1.997, 6.084, 7.627], [-1.931, 2.144, 7.475], [-5.845, 5.437, 7.735], [-1.706, 10.671, 8.181], [1.074, 5.991, 9.521], [-3.857, 9.688, 8.738], [1.201, 8.306, 8.946], [-5.92, 7.407, 9.165], [-1.845, 4.099, 8.921], [-2.277, 7.849, 9.392], [-0.514, 9.615, 10.014], [-7.178, 5.628, 10.901], [-0.338, 4.671, 10.924], [-5.479, 3.986, 11.551], [-3.851, 11.154, 10.656], [-2.009, 0.432, 11.306], [-0.47, 7.49, 11.453], [-5.321, 9.345, 11.268], [-5.248, 6.92, 11.59], [-2.847, 6.791, 11.61], [-3.24, 4.213, 10.872], [-2.521, 9.682, 11.95], [-1.622, 2.703, 11.61], [1.352, 4.187, 13.43], [-7.108, 5.409, 13.766], [-4.413, 5.184, 13.369], [-1.033, 7.608, 13.717], [-1.896, 2.011, 13.792], [1.783, 6.998, 13.748], [-4.601, 2.439, 13.851], [-1.478, 4.845, 13.634], [-3.762, 8.19, 13.884], [-0.241, 3.248, 15.712], [-2.649, 6.342, 15.706], [-5.007, 9.499, 15.841], [0.497, 8.682, 15.876], [-5.791, 4.012, 15.714], [-3.023, 3.647, 15.772], [-5.369, 6.742, 15.656], [0.11, 5.952, 15.698], [-2.226, 9.117, 15.912], [-0.683, 0.435, 15.822], [-1.461, 4.805, 17.833], [-3.807, 7.946, 17.908], [1.674, 7.121, 17.894], [-4.583, 2.476, 17.87], [-6.926, 5.6, 17.829], [-1.796, 2.075, 17.834], [-4.215, 5.255, 17.778], [1.268, 4.403, 17.838], [-1.096, 7.467, 17.911], [-3.409, 10.678, 17.88], [-0.307, 3.241, 19.938], [-2.591, 6.44, 20.012], [-4.968, 9.549, 20.012], [0.518, 8.71, 19.838], [-5.773, 4.04, 19.875], [-3.007, 3.636, 19.85], [-5.387, 6.83, 19.912], [0.098, 5.976, 20.003], [-2.221, 9.166, 20.084], [-0.669, 0.542, 19.936]]}}], "notes_on_the_results": {"notes": ["at hole barriers under 0.13 eV the Fermi level is inside r²SCAN's own valence band, whose holes may hold the barrier up", "in all of its cells the two crystals have mixed, so the interface isn't abrupt: the barrier there is that of the mixed layer found, and not of the contact's own crystal and face, and the interface energy includes the heat of that reaction, as far as this thin cell and short search let it go", "the search could add or remove atoms at the chemical potentials given, as if from a reservoir, and the interface energy includes what that gained; had the two crystals been their only source, with pure elements left over, the same cells would give −0.49 J/m², or less if those elements reacted in turn"]}, "run_times": ["structure search with the learned potential PET-MAD, 3 runs (129 to 186 atoms): 672 to 920 s each on 16 vCPUs (AMD EPYC).", "r²SCAN relaxation in our DFT code, 3 runs (129 to 186 atoms): 179 to 1,601 s each on 16 vCPUs (AMD EPYC, Intel Xeon).", "r²SCAN single point in our DFT code (129 atoms): 850 s on 16 vCPUs (Intel Xeon).", "r²SCAN single point in our DFT code (186 atoms): 105 s on 60 vCPUs (AMD EPYC).", "r²SCAN single point in our DFT code (152 atoms): 234 s on 16 vCPUs (AMD EPYC)."]}